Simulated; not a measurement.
{"formula": "Ge2TeSe", "space_group": "Pm", "property": "point defect", "of": {"defect": "F on Te's site"}, "method": {"name": "r²SCAN+rVV10 supercell at one k-point, searched from several starting structures in PBEsol, corrected for its size, and set against HSE06's band edges", "program": "VASP 6.6.1, with our DFT code for the band edges and the permittivity, and pydefect 0.10.1 for the correction", "known_error": "Twenty donors' levels were 0.15 eV from measured ones on average, but the seven deeper than 0.1 eV were 0.4 off and the worst 1.4; formation energies were 0.5 eV off for Schottky and Frenkel pairs, nearly all in halides, and a like calculation of neutral oxygen vacancies was 0.8 eV off; those tests had no host whose gap r²SCAN closes."}, "notes": ["Charges from +1 to −1 were calculated, in a supercell of 48 atoms whose images lie 11.1 Å apart. There, at one mean-value k-point, away from Γ, VASP relaxed nine defect structures with PBEsol, and then, with r²SCAN+rVV10, the best at each charge that the defect held. A relaxation stops, often at its first step in the second functional, once it is predicted to gain under 4 meV more in the first or 8 meV in the second, and that gain is counted. One that runs out of steps may have up to 50 meV left. The size correction (after Kumagai and Oba) uses a static permittivity of 37 to 99 by axis, from our DFT code's perturbation theory with r²SCAN. That functional gives this crystal next to no gap, so the permittivity is a rough one, from a coarse k-mesh that avoids the points of high symmetry."], "caution": "Some of these results are doubtful; see the notes after them.", "values": {"host_band_gap_eV": 0.2, "stable_charges": [1, -1], "further_charges_may_be_stable": true, "transition_levels": [{"charges": "+1/-1", "above_valence_band_eV": 0.15, "below_conduction_band_eV": 0.05}], "formation_energy_with_fermi_level_at_valence_band_top_eV": {"+1": 1.14, "-1": 1.43}, "formation_energy_with_fermi_level_in_mid_gap_eV": 1.24, "growth_for_these_energies": {"favours_the_defect": "most", "chemical_potentials_from_elements_at_0_K_eV": {"F": -3.33, "Te": -0.14}, "in_equilibrium_with": ["the phases into which the crystal would decompose, in its place", "elemental Ge", "solid GeSe from Alexandria", "solid Ge₃F₈ from the Materials Project"]}}, "structure": {"cell": {"a": 4.276, "b": 4.045, "c": 5.91, "beta": 94.32}, "sites": [["Ge", "1a", 0, 0, 0], ["Ge", "1b", 0.4645, 0.5, 0.4688], ["Te", "1a", 0.9223, 0, 0.5162], ["Se", "1b", 0.3965, 0.5, 0.03]], "relaxed_in": "r²SCAN+rVV10", "starting_structure": "an ordered model of a disordered alloy, made by putting other elements into a structure from the Materials Project or the Crystallography Open Database and relaxing it with the learned potential PET-OMat"}, "ground_state": {"method": "r²SCAN+rVV10", "program": "our DFT code", "energy_above_hull_meV_per_atom": 58, "magnetic_order": "none"}, "notes_on_the_results": {"notes": ["Aligned by the mean electrostatic potential, HSE06's valence-band top lies 0.05 eV below r²SCAN+rVV10's, and its conduction-band bottom 0.13 eV above r²SCAN+rVV10's, whose gap is 0.03 eV with the supercell's settings. Since its bands meet or nearly do, r²SCAN+rVV10's edges needn't be the same states as HSE06's, so whatever rests on them is rough. Spin–orbit coupling is left out, and may narrow that gap by up to a few tenths of an eV. Unless it is said below, a deep level stays put while those edges move, so its depth changes by that edge's shift.", "The level (+1/−1) takes more than one electron at once, but there the charge 0 lies 0.05 eV higher by a hydrogen-like estimate, so near that a negative U isn't shown.", "At a charge of +1, it has 3 Ge at 1.89 to 3.00 Å, where Te had 6 Ge at 2.81 to 3.10 Å, and lies 0.8 Å off the site. At a charge of −1, it has 4 Ge at 1.87 to 3.15 Å, where Te had 6 Ge at 2.81 to 3.10 Å, and lies 0.9 Å off the site, and 2 Ge atoms have moved 0.6 to 0.7 Å towards the defect's site.", "These energies put the crystal 58 meV per atom above its competing phases of other formulas, so it is taken as level with them, which narrows the chemical potentials' range or fixes them.", "F₂ is taken as no richer than at 1000 K and 1 bar, and all else is at 0 K. No growth is in equilibrium with so unstable a crystal. Its own atoms' chemical potentials are on average 0.06 eV higher than those that are used, and one element's may be several times that, which would shift the formation energies, but not the levels.", "The level (+1/−1) lies so near the conduction-band bottom that the charge −1 may not be stable. Only the nearest neighbours are listed, so longer bonds may be left out.", "The remaining notes are on the crystal's structure and ground state.", "The ground state's bands, in r²SCAN+rVV10, touch or overlap only slightly, and that functional can close a real gap."]}, "run_times": {"this_property": ["Our DFT code, r²SCAN single point, 2 runs (4 atoms): 5 s (90 k-points) and 8 s (350 k-points) on 4 vCPUs (AMD EPYC).", "Our DFT code, r²SCAN single point with band energies, 6 runs (4 atoms): from 6 s (216 k-points, bands at 20 k-points) to 15 s (216 k-points, bands at 339 k-points) on 4 vCPUs (AMD EPYC), summing to 53 s.", "Our DFT code, r²SCAN single point with band energies (4 atoms, 216 k-points, bands at 2,024 k-points): 24 s on 16 vCPUs (AMD EPYC).", "Our DFT code, HSE06 single point with band energies, 4 runs (4 atoms, 168 k-points): from 54 s (bands at 3 k-points) to 3.1 min (bands at 9 k-points) on 16 vCPUs, summing to 6.4 min.", "Our DFT code, r²SCAN DFPT permittivity and Born charges with their ground state (4 atoms, 72 k-points): 79 s on 4 vCPUs (AMD EPYC).", "Our DFT code, r²SCAN DFPT Γ-point phonons with their ground state (4 atoms, 72 k-points): 3.1 min on 4 vCPUs (AMD EPYC).", "pydefect, finite-size charge corrections, 8 runs: 2 to 3 s each on 4 vCPUs, summing to 21 s.", "Its runs, timed or not, include those on the perfect crystal, and any on an element, but not those behind its hull of competing phases."]}}